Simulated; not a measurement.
{"fragment": "SiHCl", "formula": "SiHCl", "face": "CsCl-type RuSi(110)", "about": "Part of a network of reactions for the thermal atomic layer deposition of RuSi on itself. The slab was cut from the crystal at rev-vdW-DF2's lattice (a = 2.931 Å), and is 6.3 Å thick, with its lowest 50% of atoms held and Ru and Si outermost. In rev-vdW-DF2 it had the lowest surface energy of 8 endings of 5 low-index faces that aren't polar, each in its smallest cell, at chemical potentials midway between those of the film's equilibria with its two neighbouring solids. In rev-vdW-DF2's tests of this slab with Cl, CO and an adatom, a finer k-mesh than the energies' moved an energy of adsorption by up to 0.03 eV (1.5%), a wider cell (where the site was the same) by 0.02 eV (1.1%), and more held layers by 0.04 eV (2.2%), where the percentages are of those energies' mean size. The film is taken to be this form of the crystal, though it may grow in another, or be amorphous.", "method": "Plane-wave PAW DFT. rev-vdW-DF2 made the structures and vibrations, from starts that learned potentials proposed, and r²SCAN+rVV10, optB88-vdW and RPBE are single points on those structures. optB88-vdW is close kin to rev-vdW-DF2, so their agreement shows little, and RPBE has no dispersion, so it binds large fragments too weakly. A star marks what is adsorbed. Each fragment is alone in its cell on a clean face, where a film that grows is crowded and rough. Energies are electronic, with no zero-point energy unless they say so. The slab is Ru32Si32, with its lowest 32 atoms held, in a cell of 0.97 nm² by 22.5 Å, with a dipole correction. Its k-mesh is 2×2 shifted for structures and 3×3 for energies, which are extrapolated from a Gaussian smearing of 0.2 eV. Each energy had a search for lower electronic states. rev-vdW-DF2's also tested for a magnet, and the other methods have spin only where it found one. Free molecules and solids were relaxed in rev-vdW-DF2 too, in cells and meshes of their own, and each method has one cutoff for them and the slab. Atoms count as bonded within 1.22 times the sum of their covalent radii plus 0.1 Å, and hollows of different stacking aren't told apart. Wavenumbers are with the slab held still, so by the reduced mass the stretch of a bond to one of its atoms is too low, by up to about half where that atom is much the lighter.", "search": "The learned potential PET-MAD relaxed 40 starts, which were made by docking it at random sites. It then tried 16 changes to the lowest. Another learned potential relaxed 96 more starts. DFT relaxed 4 of the proposed structures.", "known_errors": ["Against 9 binding energies of H, O and small molecules on Ru, Rh and Ir, derived from measurements, the mean absolute error was 0.33 eV (29% of the mean size) in rev-vdW-DF2, 0.49 (43%) in r²SCAN+rVV10, 0.33 (29%) in optB88-vdW and 0.29 (25%) in RPBE. In rev-vdW-DF2, all of them were too strong. RPBE's error is mostly that of NH₃ and two alkanes, which it binds too weakly or not at all. In rev-vdW-DF2, 7 differences between them of over 0.2 eV (0.61 on average) were 25% off, and 100% had the right sign. So rev-vdW-DF2 missed our pass mark (0.2 eV and 25%, with differences under 50% off and 85% right in sign). Trends between faces are barely tested. No measured case had a halogen, a precursor or a large ligand, or was on Mo or a compound.", "A random 75 early fragments were searched again, about three times as hard and from another seed. In rev-vdW-DF2 that found a state over 0.1 eV lower (3% of a mean formation energy) in 6 of them, by at most 0.8 eV. The larger ones among them had had about 50 to 65 starts on PET-MAD, where later ones have 112."], "first_starts_that_became_something_else_on_PET-MAD": {"SiCl* + H*": 9}, "formation_energy_eV": {"reaction": "SiH4(g) + HCl(g) → SiHCl* + 2 H2(g)", "rev-vdW-DF2": -1.78, "r²SCAN+rVV10": -1.81, "optB88-vdW": -1.73, "RPBE": -1.17, "range": "0.64 eV, 39% of their mean size (0.08 eV without RPBE)", "signs": "agree"}, "in_rev-vdW-DF2": {"bonded": "Si to 2 Ru and 1 Si", "bonds_to_the_slab_Å": {"Si1–Ru(s)": [2.44, 2.44], "Si1–Si(s)": [2.86]}, "own_bonds_Å": {"Si1–H2": 1.5, "Si1–Cl3": 2.1}, "bader_charge_e": 0.19, "bader_charges_e": {"Si1": 1.56, "H2": -0.63, "Cl3": -0.74}, "work_function_eV": {"clean": 5.14, "with_it": 5.42}, "d_band_centre_of_the_bonded_atoms_when_clean_eV": -1.33, "largest_move_of_a_slab_atom_Å": 0.11, "wavenumbers_cm-1": "51 57 134 174 289 487 490 787 2088", "poses_and_their_eV_above_it_on_the_structures_mesh": [["Si to 2 Ru and 1 Si", 0.0], ["Si to 2 Ru and 1 Si; H to 1 Ru", 0.1], ["Si to 2 Ru and 1 Si; Cl to 1 Ru", 0.38]], "structure_Å": "Si1 0.00 0.00 1.89; H2 0.95 -0.67 2.84; Cl3 -1.31 0.92 3.25; Si(s) 1.69 -1.19 -0.09; Ru(s) 0.77 1.22 -0.07; Ru(s) -0.90 -1.13 -0.07"}, "run_times": ["a search for a fragment's poses with the learned potential PET-MAD (67 atoms): 128 s on 16 vCPUs (Intel Xeon).", "relaxations with a learned potential, and not DFT (67 atoms): 14 s on one shared H100.", "rev-vdW-DF2 relaxation of a slab, 5 runs (64 to 67 atoms): 22 to 83 s each on 16 vCPUs (AMD EPYC).", "rev-vdW-DF2 single point on a slab, with a search for lower electronic states, 3 runs (64 to 67 atoms): 13 to 255 s each on 16 vCPUs (AMD EPYC).", "r²SCAN+rVV10 single point on a slab, with a search for lower electronic states, 2 runs (64 to 67 atoms): 57 to 104 s each on 16 vCPUs (AMD EPYC).", "optB88-vdW single point on a slab, with a search for lower electronic states, 2 runs (64 to 67 atoms): 25 to 52 s each on 16 vCPUs (AMD EPYC).", "RPBE single point on a slab, with a search for lower electronic states, 2 runs (64 to 67 atoms): 15 to 36 s each on 16 vCPUs (AMD EPYC).", "rev-vdW-DF2 force constants of an adsorbate by finite differences in the DFT code (67 atoms): 205 s on 16 vCPUs (AMD EPYC)."]}